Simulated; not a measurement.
{"material": "amorphous Tb₀.₈Ge₀.₂O₁.₁₆N₀.₂₉ on 4H-SiC", "family": "amorphous insulators on GaN and silicon carbide", "design": {"channel": "4H-SiC", "host": "Tb", "guest": "Ge", "share": 0.2, "nitrogen": 0.2}, "what": "one cell of amorphous Tb₀.₈Ge₀.₂O₁.₁₆N₀.₂₉", "formula": "Tb32Ge8N12O46", "method": "Quenched from the melt with the learned potential PET-MAD, which also gave the vibrations, and relaxed with its cell in r²SCAN (our DFT code). The gap with vibrations is from one snapshot, so its difference from the gap at rest is noisy. A gap is at Γ. It passes over one filled level for every 20 anions, and up to as many empty ones that are spread over fewer than ten atoms. The optical permittivity is from r²SCAN in VASP.", "check_against_measurements": {"summary": "Barriers for holes were compared with 18 photoemission values from three groups, mostly of simple oxides on GaN. A change of insulator within one group's values was 0.63 eV off, against 1.03 eV for predicting no change, but among the metal oxides alone it was hardly better than predicting no change. Barriers for electrons failed the same check (1.6 eV off, no better than no change), and oxynitrides, the interface's own dipole and the other properties are unchecked.", "properties": {"barrier for holes": {"bar": "missed, with an error in a change of 0.63 eV, where 0.5 was allowed and predicting no change gives 1.03", "least_change_taken_as_resolved": "0.65 eV"}}, "failed": {"barrier for electrons": "an error in a change of 1.63 eV, against a bar of 0.50 and 1.60 for predicting no change"}}, "known_limit": "Against 12 measured cases on GaN and SiC, ten of this method's conduction edges were within about 0.8 eV, as often high as low. MgO's was about 3 eV too low, and that of an oxide of Al and Ti 1.5 eV too high. So a change in the barrier for electrons between insulators was no better than predicting none. Where our DFT code holds a lanthanide's 4f shell in the core, it uses pslibrary's PAW files with an added f projector. That projector was set by agreement with VASP, so a repeat in VASP isn't wholly independent.", "caveats": ["The learned potential treated Tb as Y. DFT has Tb with its 4f shell in the core, so the edges leave out any 4f levels.", "By our own rule, a cell is partly crystallised if its cations' strongest Bragg peak is over half a perfect crystal's. Glassy ones have 0.15 to 0.4 of it, and some lie between.", "The hybrid's gaps of these glasses can miss those of real films by about 2 eV either way. Silica's is 9.9 eV against a measured 8.9 (Afanas'ev and Stesmans, 2000), and MgO's barriers on GaN are 2.3 eV for holes and 0.1 for electrons, against a measured 1.2 and 2.8 (Supardan and colleagues, 2019)."], "quench_ps": 14.4, "partly_crystallised": false, "density_g_cm3": 7.276, "optical_permittivity_zz": 4.131, "gap_ev": {"r2scan": 3.026, "hse06": 3.878, "dielectric_dependent_pbe0": 4.54, "dielectric_dependent_pbe0_with_vibrations": 4.522}, "cations": {"Ge": {"anions_around": 4.0, "median_bond_angstrom": 1.809}, "Tb": {"anions_around": 6.188, "median_bond_angstrom": 2.323}}, "largest_force_left_ev_angstrom": 0.017, "structure_from_learned_potential": {"lattice_angstrom": [[11.508, 0.0, 0.0], [0.0, 11.508, 0.0], [0.0, 0.0, 11.508]], "sites_fractional": [["O", 0.2331, 0.0087, 0.7381], ["Tb", 0.8645, 0.9948, 0.2123], ["N", 0.7144, 0.2246, 0.8658], ["O", 0.8361, 0.4241, 0.5533], ["Tb", 0.8889, 0.7064, 0.2601], ["Tb", 0.1593, 0.1966, 0.2939], ["N", 0.5085, 0.7116, 0.2219], ["Tb", 0.3977, 0.6263, 0.0613], ["O", 0.2735, 0.6426, 0.2184], ["O", 0.2464, 0.4826, 0.4299], ["Tb", 0.7557, 0.5302, 0.9439], ["O", 0.2874, 0.2725, 0.6429], ["Tb", 0.8279, 0.0757, 0.7533], ["O", 0.0373, 0.6785, 0.3859], ["N", 0.5856, 0.6229, 0.9732], ["Ge", 0.8447, 0.4064, 0.1834], ["Tb", 0.6359, 0.1921, 0.2636], ["Tb", 0.1362, 0.507, 0.2677], ["N", 0.2032, 0.3477, 0.1686], ["Tb", 0.1569, 0.929, 0.171], ["O", 0.2835, 0.149, 0.443], ["O", 0.8025, 0.5572, 0.1406], ["Tb", 0.5018, 0.63, 0.7913], ["Ge", 0.8117, 0.2079, 0.9947], ["N", 0.4705, 0.825, 0.7651], ["O", 0.4301, 0.8665, 0.0284], ["O", 0.0333, 0.5295, 0.8651], ["O", 0.3597, 0.9533, 0.5441], ["O", 0.2959, 0.8615, 0.2996], ["Tb", 0.4892, 0.8116, 0.563], ["Tb", 0.3942, 0.0646, 0.0562], ["N", 0.7218, 0.3685, 0.2754], ["Ge", 0.3724, 0.7291, 0.3005], ["N", 0.7005, 0.9207, 0.8618], ["N", 0.476, 0.0638, 0.8669], ["N", 0.7125, 0.6574, 0.351], ["O", 0.4524, 0.4522, 0.1526], ["O", 0.8748, 0.6776, 0.6111], ["O", 0.8661, 0.877, 0.3668], ["Tb", 0.3792, 0.4215, 0.5504], ["Tb", 0.0757, 0.4031, 0.0027], ["Tb", 0.6212, 0.5343, 0.2208], ["Ge", 0.3371, 0.3686, 0.0919], ["O", 0.8372, 0.6929, 0.8985], ["O", 0.1582, 0.2706, 0.8864], ["N", 0.5055, 0.2784, 0.7359], ["Tb", 0.7049, 0.0202, 0.4931], ["O", 0.358, 0.507, 0.7181], ["Tb", 0.955, 0.8304, 0.5158], ["Tb", 0.1374, 0.1591, 0.5824], ["O", 0.5418, 0.1451, 0.443], ["O", 0.3464, 0.6749, 0.8912], ["O", 0.3818, 0.6905, 0.4507], ["O", 0.9809, 0.8319, 0.1369], ["O", 0.2773, 0.0753, 0.2093], ["O", 0.0387, 0.0631, 0.2251], ["O", 0.2393, 0.7649, 0.6514], ["Tb", 0.9383, 0.5184, 0.6887], ["Ge", 0.5618, 0.1928, 0.852], ["O", 0.773, 0.1829, 0.5965], ["O", 0.2126, 0.9901, 0.9962], ["O", 0.5812, 0.0059, 0.6455], ["Ge", 0.6303, 0.7865, 0.3041], ["O", 0.007, 0.1159, 0.7143], ["O", 0.1109, 0.555, 0.6343], ["Tb", 0.1907, 0.6468, 0.4974], ["O", 0.6229, 0.6923, 0.6423], ["Ge", 0.5616, 0.9484, 0.793], ["Tb", 0.4322, 0.1337, 0.6009], ["O", 0.0472, 0.5674, 0.1111], ["Tb", 0.3288, 0.3338, 0.8227], ["O", 0.7865, 0.1178, 0.3498], ["O", 0.571, 0.4442, 0.543], ["O", 0.0422, 0.2311, 0.4469], ["Tb", 0.6836, 0.3381, 0.668], ["N", 0.8718, 0.3519, 0.034], ["Tb", 0.1973, 0.6105, 0.7931], ["O", 0.8277, 0.9234, 0.6279], ["Tb", 0.7667, 0.7755, 0.7422], ["O", 0.1096, 0.947, 0.5343], ["O", 0.9185, 0.1112, 0.938], ["O", 0.5127, 0.0721, 0.1965], ["O", 0.4032, 0.259, 0.0021], ["O", 0.966, 0.3952, 0.2785], ["Tb", 0.7128, 0.5743, 0.5231], ["Tb", 0.0021, 0.7048, 0.9881], ["Tb", 0.3084, 0.8619, 0.8763], ["Tb", 0.1001, 0.0964, 0.8768], ["O", 0.7221, 0.8379, 0.1813], ["Ge", 0.2311, 0.9134, 0.6179], ["O", 0.2879, 0.4659, 0.9734], ["O", 0.7467, 0.495, 0.7602], ["O", 0.7535, 0.1332, 0.1143], ["Tb", 0.6142, 0.8192, 0.0214], ["Tb", 0.867, 0.2836, 0.4282], ["O", 0.133, 0.7705, 0.8806], ["Tb", 0.4039, 0.0219, 0.3472], ["N", 0.5767, 0.891, 0.4062]]}, "structure_after_r2scan": {"lattice_angstrom": [[11.479, -0.235, 0.113], [-0.235, 11.305, 0.191], [0.113, 0.191, 11.565]], "sites_fractional": [["O", 0.2407, 0.0076, 0.7483], ["Tb", 0.8604, 0.0029, 0.2176], ["N", 0.7019, 0.2468, 0.8828], ["O", 0.8274, 0.4298, 0.5571], ["Tb", 0.8791, 0.7185, 0.2665], ["Tb", 0.1687, 0.178, 0.2947], ["N", 0.5116, 0.722, 0.2213], ["Tb", 0.3893, 0.6356, 0.0606], ["O", 0.2701, 0.6546, 0.2228], ["O", 0.2014, 0.4972, 0.4297], ["Tb", 0.7446, 0.5115, 0.9349], ["O", 0.2823, 0.2877, 0.6251], ["Tb", 0.8291, 0.0739, 0.7544], ["O", 0.045, 0.739, 0.3592], ["N", 0.5906, 0.6267, 0.9829], ["Ge", 0.8486, 0.4235, 0.1741], ["Tb", 0.6331, 0.1944, 0.2561], ["Tb", 0.1464, 0.4929, 0.2468], ["N", 0.2174, 0.3302, 0.1599], ["Tb", 0.1475, 0.8924, 0.1993], ["O", 0.2924, 0.153, 0.4424], ["O", 0.8238, 0.5781, 0.1208], ["Tb", 0.4937, 0.6113, 0.8009], ["Ge", 0.8101, 0.2172, 0.994], ["N", 0.5053, 0.8227, 0.7701], ["O", 0.4132, 0.8427, 0.0399], ["O", 0.0623, 0.4847, 0.8165], ["O", 0.3848, 0.9754, 0.5662], ["O", 0.3013, 0.8321, 0.363], ["Tb", 0.4684, 0.7912, 0.5702], ["Tb", 0.3864, 0.047, 0.0748], ["N", 0.7185, 0.3803, 0.2558], ["Ge", 0.3841, 0.715, 0.3096], ["N", 0.7175, 0.9229, 0.8663], ["N", 0.4968, 0.0451, 0.907], ["N", 0.7037, 0.6494, 0.3462], ["O", 0.4466, 0.46, 0.1702], ["O", 0.8283, 0.6818, 0.5924], ["O", 0.8506, 0.886, 0.3793], ["Tb", 0.3622, 0.4492, 0.5256], ["Tb", 0.0802, 0.3856, 0.982], ["Tb", 0.6241, 0.5479, 0.196], ["Ge", 0.358, 0.3611, 0.0896], ["O", 0.8596, 0.6535, 0.8522], ["O", 0.1781, 0.241, 0.9002], ["N", 0.4885, 0.2762, 0.7679], ["Tb", 0.7082, 0.0217, 0.4954], ["O", 0.3405, 0.5226, 0.6971], ["Tb", 0.9496, 0.8299, 0.5285], ["Tb", 0.1348, 0.1612, 0.5799], ["O", 0.554, 0.1409, 0.4333], ["O", 0.3347, 0.6733, 0.8835], ["O", 0.3988, 0.641, 0.4491], ["O", 0.9728, 0.8266, 0.1249], ["O", 0.2767, 0.038, 0.2329], ["O", 0.0434, 0.0432, 0.2324], ["O", 0.2728, 0.775, 0.6348], ["Tb", 0.917, 0.5425, 0.6879], ["Ge", 0.5438, 0.2015, 0.8929], ["O", 0.7931, 0.1894, 0.5928], ["O", 0.2092, 0.9652, 0.0148], ["O", 0.6025, 0.0605, 0.6709], ["Ge", 0.6309, 0.7872, 0.3141], ["O", 0.0152, 0.0931, 0.7188], ["O", 0.0612, 0.6625, 0.6153], ["Tb", 0.1834, 0.6816, 0.4688], ["O", 0.5882, 0.6618, 0.6352], ["Ge", 0.5787, 0.9638, 0.7992], ["Tb", 0.445, 0.1697, 0.5888], ["O", 0.0879, 0.5583, 0.0698], ["Tb", 0.3144, 0.3437, 0.8013], ["O", 0.7872, 0.1293, 0.3466], ["O", 0.5482, 0.391, 0.5433], ["O", 0.0435, 0.2298, 0.4372], ["Tb", 0.6753, 0.3215, 0.6793], ["N", 0.8798, 0.3616, 0.0315], ["Tb", 0.1866, 0.6318, 0.7647], ["O", 0.8171, 0.9212, 0.6325], ["Tb", 0.7334, 0.767, 0.7397], ["O", 0.1237, 0.9505, 0.5378], ["O", 0.9211, 0.1316, 0.9339], ["O", 0.5186, 0.0439, 0.2032], ["O", 0.4503, 0.2456, 0.035], ["O", 0.9624, 0.4268, 0.2759], ["Tb", 0.6869, 0.5567, 0.5176], ["Tb", 0.9945, 0.701, 0.9842], ["Tb", 0.3169, 0.8647, 0.8779], ["Tb", 0.0991, 0.0691, 0.8873], ["O", 0.724, 0.8442, 0.1875], ["Ge", 0.2454, 0.9273, 0.6211], ["O", 0.3342, 0.4536, 0.9645], ["O", 0.7123, 0.4963, 0.7532], ["O", 0.7542, 0.1339, 0.1143], ["Tb", 0.6076, 0.8406, 0.0301], ["Tb", 0.8688, 0.2926, 0.4298], ["O", 0.1253, 0.7788, 0.867], ["Tb", 0.4123, 0.01, 0.3643], ["N", 0.5743, 0.8796, 0.4227]]}, "run_times": ["r²SCAN and HSE06 on the channel's crystal in our DFT code (8 atoms): 8 s on 16 vCPUs (Intel Xeon).", "melt, quench and vibrations of the glass with PET-MAD, 6 runs (98 atoms): 999 to 2,184 s each on 4 vCPUs (AMD EPYC, Intel Xeon).", "r²SCAN relaxation of the glass in our DFT code, 6 runs (98 atoms): 214 to 774 s each on 16 vCPUs (AMD EPYC, Intel Xeon).", "levels of the glass in our DFT code, once with HSE06 and twice with dielectric-dependent PBE0, 6 runs (98 atoms): 334 to 624 s each on 16 vCPUs (Intel Xeon).", "melt and quench of the insulator on the channel with PET-MAD, 10 runs (277 atoms): 549 to 6,176 s each on 16 vCPUs (AMD EPYC, Intel Xeon).", "r²SCAN relaxation of the stack in our DFT code, 10 runs (373 atoms): 424 to 878 s each on 16 vCPUs (AMD EPYC, Intel Xeon)."]}